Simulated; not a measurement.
{"title": "H₂O breaking the Si–O back bond of (*O)₃Si(OH), with a second H₂O as the proton's relay, on amorphous SiO₂ with 4.1 OH per nm², at site 3", "sort": "cleavage of a back bond", "process": "chemical etching, by neutral molecules or atoms in a vacuum, with no ions, light or solvent", "equation": "(*O)₃Si(OH) + H₂O(g) + H₂O(g) → (*O)₂Si(OH)₂ + *OH + H₂O(g)", "notation": "A star marks an atom that is bound to the rest of the solid, a dot a dangling bond, and (g) one molecule or atom in the gas.", "surface": "amorphous SiO₂ with 4.1 OH per nm². The values are those of this slab's site 3 alone, and a glass's other sites can differ widely, even with the same formula.", "molecules": ["H₂O, water"], "series": [{"series": "A molecule breaks one of a surface atom's bonds (the proton's relay: H₂O; the surface: amorphous SiO₂ with 4.1 OH per nm²; the site: 3; the bond: to *O (a back bond); the atom's end groups: (OH); the atom's bonds to the solid: 3)", "what_changes": "the etchant", "here": "H₂O"}, {"series": "A molecule breaks one of a surface atom's bonds (the etchant: H₂O; the surface: amorphous SiO₂ with 4.1 OH per nm²; the site: 3; the bond: to *O (a back bond); the atom's end groups: (OH); the atom's bonds to the solid: 3)", "what_changes": "the proton's relay", "here": "H₂O"}, {"series": "A molecule breaks one of a surface atom's bonds (the etchant: H₂O; the proton's relay: H₂O; the atom's end groups: (OH); the atom's bonds to the solid: 3; the kind of bond: one to the solid)", "what_changes": "the surface and its site, and where an atom has unlike bonds the one that breaks", "here": "amorphous SiO₂ with 4.1 OH per nm²; site 3; (*O)₃Si(OH); bond to *O (a back bond)"}, {"series": "A molecule breaks one of a surface atom's bonds (the etchant: H₂O; the proton's relay: H₂O; the surface: amorphous SiO₂ with 4.1 OH per nm²; the site: 3; the atom's end groups at first: (OH); the kind of bond: one to the solid; the earlier steps' gas: H₂O)", "what_changes": "the number of earlier steps on that atom", "here": "0, (*O)₃Si(OH), bond to *O (a back bond)"}], "method": {"slab": "The slab was cut from a glass that the learned potential PET-MAD-S 1.6 quenched from the melt, and that r²SCAN+rVV10 relaxed to zero stress. Its lower part is held, and the cut bonds there are capped with H or OH. That potential chose which silanols to condense, and annealed the top, and r²SCAN+rVV10 then chose among several forms. For this record DFT relaxed all but the 34 held atoms of the slab's 101 (Si₂₉H₁₂O₆₀), in a periodic cell of 12.05 by 12.04 Å at 91° (1.45 nm²) that is 25 Å high. The cell's sides and the held atoms' places were set beforehand, with our DFT code, another plane-wave PAW code.", "dft": "Plane-wave PAW DFT in VASP 6.6.1, with a cutoff of 500 eV, the Γ point alone, Gaussian smearing of 0.01 eV and a dipole correction. Each gas is one molecule in a box, at the same cutoff. The PAW datasets are VASP's H_GW, O_GW_new and Si, whose projectors are applied in real space on slabs. Structures were converged on r²SCAN+rVV10's own forces, to 0.03 eV/Å unless a doubt says otherwise, by our optimiser, in which a learned potential only chooses the next point. Each energy is then a single point from a fresh start, with its total moment held at a whole number. Where a closed shell on a slab had orbitals that polarise easily, or a narrow gap, a start with opposed moments was tried too, and a triplet if that won, if the gap was narrow or, in r²SCAN+rVV10, if one atom had filled and empty levels close together. A molecule with a small gap was tried at other total moments. Other methods began from r²SCAN+rVV10's moments, and on a slab kept an open shell's total. The lowest state is given, and that search can miss a lower one. The values in HSE06-D3(BJ), rev-vdW-DF2 and RPBE are such single points on r²SCAN+rVV10's structures, and not those methods' own minima or saddles. RPBE has no dispersion term, so can put a state that dispersion binds, as it does a large adsorbed molecule, far too high. Short launches in RPBE start each run, seed its spins, and print the charges of r²SCAN+rVV10's orbitals, which they then hold still. Their energies and forces, of which VASP can warn, aren't used. HSE06's exact exchange is on VASP's coarser grid (PRECFOCK = Fast), which by an estimate puts about 1% of such cases off by 0.02 to 0.05 eV, or over 10% of a small value.", "search": "Paths were searched with the potential PET-MAD (PET-MAD-S 1.6, learned from r²SCAN without spin), with D3(BJ) added. From 3 choices of reacting atoms it relaxed 179 poses with the bonds half made, tried to climb from 26 of them to saddles, and drove the bonds from 16 other starts, and found 38 paths, repeats included. 9 of the lowest paths were then tried in DFT. The record gives one that runs downhill from the gas if there is one, and otherwise the lowest, preferring those without side reactions. Each saddle has a negative curvature in DFT, and was followed down on both sides. A lower path, or another reaction altogether, may exist. Any barrier between the gas and the path's start wasn't searched for in DFT. Beside those counts, a second search from 40 new starts, with another learned potential, offered DFT two further paths. The path that is given came from it. The lowest product was also sought by a second search, from new starts. Adsorbed forms were then sought again, by 238 relaxations on PET-MAD, this time also keeping those in which a proton passes to a base. DFT relaxed 1 of the new forms.", "clusters": "A value “on a cluster” is the slab's in HSE06-D3(BJ), plus the named method's less HSE06-D3(BJ)'s on H10O6Si2, which is cut from each structure around the reacting atoms, with H on its 5 cut bonds. A gas is its own cluster. Those runs are PySCF's, all-electron and scalar-relativistic (X2C), with density fitting and no counterpoise correction. The functionals are in x2c-TZVPPall with added diffuse functions, and the VV10 and rVV10 terms are evaluated on densities that were converged without them. CCSD(T) is on restricted Hartree–Fock orbitals in x2c-TZVPPall, with a frozen core, and without the empty natural orbitals that MP2 and HSE06 hardly fill. MP2 adds those orbitals and the step to x2c-QZVPPall with diffuse functions, without extrapolating. Whatever the cluster leaves out, such as most of a molecule's binding by dispersion, stays the hybrid's. As a test of the cut, the change from r²SCAN+rVV10 to HSE06-D3(BJ) in the barrier differs by 0.03 eV between cluster and slab, or 2% of that value. In six steps of deposition, ωB97M-V's values on a cluster lay a mean 0.07 eV (6%) from its values on the whole slab in our DFT code, mostly binding more, and 0.19 eV (25%) for one adsorption.", "zero_point_terms": "They are harmonic, from the vibrations of 13 atoms at and around the reacting bonds, with all the others held. DFT's are from central differences of 0.03 Å, which soften the turning of an X–H, so that a free H₂'s or HF's reads up to about 200i cm⁻¹. "}, "known_errors": ["Where 17 saddles from the same search were set against experiments, mostly for small molecules on silicon and metals, r²SCAN+rVV10's energy from the gas was off by 0.38 eV on average (70% of their mean size), and too low in 16. Against seven measured activation energies of eliminations from silanes, halodisilanes and germanes in the gas, r²SCAN+rVV10 with zero-point terms was off by 0.18 eV on average (8%), and missed our mark on the changes between like reactions (0.28 eV off, or about 100% of their mean size). On those molecules ωB97M-V (7%) and CCSD(T) (5%) met our marks. The highest step of one atom's removal didn't predict the measured activation energies of eight whole etches of Si and SiO₂, and missed our mark. Three of those, all by halogens or their atoms, had a stage for which no path to a stable product was found, and the other five were off by 0.8 eV on average (about 80%). These checks, and any counts of repeated searches, are from calculations in our DFT code, another code. The quickest 26 of 28 steps that were searched afresh in both codes had the same sort of outcome, though in one a search found only a part of the path. Their r²SCAN+rVV10 barriers and other energies differed by a mean 0.018 eV (under 2%), and by at most 0.05 eV but for two reaction energies (0.13 and 0.28 eV), whose searches probably found different products. The other 2 weren't compared.", "In a random 44 steps with a whole barrier, a harder search from another seed moved that by a mean 0.04 eV (3%), and lowered no highest saddle by over 0.05 eV, but in two it found only a barrier 0.3 or 0.5 eV (5 or 48%) higher. Of eight with a partial or stray path, it lowered one by 1.05 eV (75% of those barriers' mean). Of 11 with no barrier, it gave a saddle in one. ", "Energies are electronic ones, extrapolated to no smearing, with no zero-point, thermal or entropy terms and no spin–orbit coupling. They hold for this slab and coverage, and the slab's size wasn't varied for this case.", "A lower adsorbed form may still lie nearby. "], "doubts": ["This is one patch of 1.5 nm² of one glass, whose sites differ from each other and from other patches'. It has strained small rings, and hollows about 5 Å deep.", "Some of these results are doubtful; see the notes after them."], "reacting_bonds": {"mechanism_searched": "The reacting Si atom gains OH, and the O atom from which it parts gains H. The proton goes by way of a second H₂O, which takes it and gives up one of its own.", "site_and_mechanism": "by a relay", "bonds_to_form": ["Si79–O102", "O105–H103", "O80–H106"], "bonds_to_break": ["O102–H103", "O105–H106", "Si79–O80"]}, "outcome": "One saddle was found on the path.", "values": [{"quantity": "barrier", "definition": "The energy of the saddle less that of the adsorbed complex. The path itself starts 0.22 eV above the latter, and no barrier between those two was calculated.", "eV": {"r²SCAN+rVV10": 1.43, "CCSD(T) on a cluster": 1.68, "HSE06-D3(BJ)": 1.56, "rev-vdW-DF2": 1.4, "RPBE": 1.62, "ωB97M-V on a cluster": 1.59}, "agreement": "The slab's 3 methods with dispersion span 0.16 eV, or 11% of r²SCAN+rVV10's value.", "zero_point_term_to_add_eV": {"r²SCAN+rVV10": -0.04}}, {"quantity": "saddle's energy from the gas", "definition": "The energy of the saddle less that of the reactants apart. It's negative where the saddle lies below the gas's level.", "eV": {"r²SCAN+rVV10": 0.0, "CCSD(T) on a cluster": 0.39, "HSE06-D3(BJ)": 0.21, "rev-vdW-DF2": 0.06, "RPBE": 0.98, "ωB97M-V on a cluster": 0.28}, "agreement": "The slab's 3 methods with dispersion span 0.21 eV.", "zero_point_term_to_add_eV": {"r²SCAN+rVV10": 0.16}}, {"quantity": "reverse barrier", "definition": "The energy of the saddle less that of the path's end.", "eV": {"r²SCAN+rVV10": 1.02, "CCSD(T) on a cluster": 1.16, "HSE06-D3(BJ)": 1.07, "rev-vdW-DF2": 0.88, "RPBE": 1.01, "ωB97M-V on a cluster": 1.09}, "agreement": "The slab's 3 methods with dispersion span 0.19 eV, or 19% of r²SCAN+rVV10's value.", "zero_point_term_to_add_eV": {"r²SCAN+rVV10": -0.04}}, {"quantity": "adsorption energy", "definition": "The energy of the adsorbed complex less that of the reactants apart. It's negative where the gas binds, before it reacts. Only places near the reacting sites were searched.", "eV": {"r²SCAN+rVV10": -1.44, "CCSD(T) on a cluster": -1.29, "HSE06-D3(BJ)": -1.35, "rev-vdW-DF2": -1.34, "RPBE": -0.64, "ωB97M-V on a cluster": -1.31}, "agreement": "The slab's 3 methods with dispersion agree on the sign, and span 0.10 eV, or 7% of r²SCAN+rVV10's value. RPBE, without dispersion, has the same sign as r²SCAN+rVV10.", "zero_point_term_to_add_eV": {"r²SCAN+rVV10": 0.19}}, {"quantity": "reaction energy", "definition": "The energy of the products apart less that of the reactants apart. It's negative where the step releases energy. The surface after was relaxed from this path's end, and may not be in its lowest form.", "eV": {"r²SCAN+rVV10": -0.61, "CCSD(T) on a cluster": -0.42, "HSE06-D3(BJ)": -0.46, "rev-vdW-DF2": -0.43, "RPBE": 0.15, "ωB97M-V on a cluster": -0.46}, "agreement": "The slab's 3 methods with dispersion agree on the sign, and span 0.18 eV, or 30% of r²SCAN+rVV10's value. RPBE, without dispersion, has the opposite sign to r²SCAN+rVV10.", "zero_point_term_to_add_eV": {"r²SCAN+rVV10": 0.1}}, {"quantity": "reaction energy to the lowest product found", "definition": "The same equation's energy, to the lowest product of a separate search over sites and conformers, which a learned potential proposed and DFT relaxed. No path to that product was calculated. This case's series take this value. Its route or site: by a relay. In it O68 is bonded to H106 and Si62; Si79 is bonded to O100, O102, O80 and O70; O102 is bonded to H104 and Si79; H106 is bonded to O68.", "eV": {"r²SCAN+rVV10": -1.29, "HSE06-D3(BJ)": -1.18, "rev-vdW-DF2": -1.18, "RPBE": -0.79}, "agreement": "The slab's 3 methods with dispersion agree on the sign, and span 0.11 eV, or 9% of r²SCAN+rVV10's value. RPBE, without dispersion, has the same sign as r²SCAN+rVV10."}, {"quantity": "reaction energy before anything leaves", "definition": "The energy of the path's end less that of the reactants apart.", "eV": {"r²SCAN+rVV10": -1.02, "CCSD(T) on a cluster": -0.77, "HSE06-D3(BJ)": -0.86, "rev-vdW-DF2": -0.82, "RPBE": -0.03, "ωB97M-V on a cluster": -0.82}, "agreement": "The slab's 3 methods with dispersion agree on the sign, and span 0.20 eV, or 20% of r²SCAN+rVV10's value.", "zero_point_term_to_add_eV": {"r²SCAN+rVV10": 0.2}}, {"quantity": "desorption energy of what leaves", "definition": "The energy of the products apart less that of the path's end. It includes the surface's relaxation afterwards, and no barrier to it was searched for. In r²SCAN+rVV10 its surface after the step lies 0.68 eV above the lowest product found, so a better way to the gas may need up to that much less.", "eV": {"r²SCAN+rVV10": 0.42, "CCSD(T) on a cluster": 0.35, "HSE06-D3(BJ)": 0.4, "rev-vdW-DF2": 0.39, "RPBE": 0.18, "ωB97M-V on a cluster": 0.36}, "agreement": "The slab's 3 methods with dispersion agree on the sign, and span 0.03 eV, or 7% of r²SCAN+rVV10's value. RPBE, without dispersion, has the same sign as r²SCAN+rVV10.", "zero_point_term_to_add_eV": {"r²SCAN+rVV10": -0.1}}], "rate_constants": {"about": "log₁₀ of rates in s⁻¹ over one saddle at one site, by harmonic transition-state theory. Each takes its method's energies, and r²SCAN+rVV10's quantum vibrations of the atoms that the zero-point terms cover, with those under 50 cm⁻¹ raised to that. The spread is that of the methods with dispersion. It isn't the whole error, since tunnelling, other paths, anharmonic motion and the other atoms' entropy are left out. None is given where a barrier is too low for the theory, or from a molecule that the method binds by under 3kT. They haven't been checked against measurements, and aren't rates of growth or etching.", "tables": [{"of": "From the adsorbed complex over the saddle. The molecule can desorb instead, so this doesn't rank gases by how readily they react.", "rates": [{"celsius": 25, "log10_per_second": {"r²SCAN+rVV10": -11.8, "CCSD(T) on a cluster": -16.0, "HSE06-D3(BJ)": -13.9, "rev-vdW-DF2": -11.2, "RPBE": -15.0, "ωB97M-V on a cluster": -14.4}, "spread_in_decades": 4.8}, {"celsius": 250, "log10_per_second": {"r²SCAN+rVV10": -2.0, "CCSD(T) on a cluster": -4.4, "HSE06-D3(BJ)": -3.2, "rev-vdW-DF2": -1.6, "RPBE": -3.8, "ωB97M-V on a cluster": -3.5}, "spread_in_decades": 2.8}, {"celsius": 600, "log10_per_second": {"r²SCAN+rVV10": 3.2, "CCSD(T) on a cluster": 1.7, "HSE06-D3(BJ)": 2.4, "rev-vdW-DF2": 3.4, "RPBE": 2.1, "ωB97M-V on a cluster": 2.3}, "spread_in_decades": 1.7}]}, {"of": "Backwards from the path's end over the saddle. The molecule can desorb instead, so this doesn't rank gases by how readily they react.", "rates": [{"celsius": 25, "log10_per_second": {"r²SCAN+rVV10": -4.6, "CCSD(T) on a cluster": -7.0, "HSE06-D3(BJ)": -5.5, "rev-vdW-DF2": -2.2, "RPBE": -4.4, "ωB97M-V on a cluster": -5.8}, "spread_in_decades": 4.8}, {"celsius": 250, "log10_per_second": {"r²SCAN+rVV10": 2.2, "CCSD(T) on a cluster": 0.9, "HSE06-D3(BJ)": 1.7, "rev-vdW-DF2": 3.6, "RPBE": null, "ωB97M-V on a cluster": 1.5}, "spread_in_decades": 2.7}, {"celsius": 600, "log10_per_second": {"r²SCAN+rVV10": 5.8, "CCSD(T) on a cluster": 5.0, "HSE06-D3(BJ)": 5.5, "rev-vdW-DF2": 6.6, "RPBE": null, "ωB97M-V on a cluster": 5.4}, "spread_in_decades": 1.6}]}]}, "notes": ["Where two minima follow each other on the path, the saddle between them wasn't located. They can differ in conformation or in bonding."], "states": {"about": "All of these are r²SCAN+rVV10's, unless a key names another method. An atom's number is its place in the cell, and a bonded neighbour is any atom within about 1.3 times the sum of the covalent radii, which at a saddle can be a mere contact. Energies count from the surface before the step, with any arriving gas far away. An imaginary wavenumber is from DFT's curvature along a direction that the optimiser's model gave, so its size is roughly a lower limit. Stiff vibrations are the harmonic ones above 1300 cm⁻¹, of the atoms around the reacting bonds alone. A slab's gap and edges are those of the whole thin slab at its k-points, surface states and underside included, so they aren't the material's own. Where a molecule has no bound empty level, its LUMO is a state of its box. The dipole is the whole cell's, and is positive where its positive end is on top. Bader's charges are from VASP's smooth valence density, in basins that critic2 found, and in tests lay up to 0.23 e from those of our DFT code (about 6% of Si's, and 10% of H's). ", "in_order": [{"state": "the surface before the step", "is": "a minimum", "lengths_Å": {"Si79–O80": 1.64}, "stiff_vibrations_per_cm": [3838], "bonded_neighbours_Å": {"Si79": "O70 1.60, O100 1.63, O80 1.64, O68 1.64", "O80": "Si75 1.63, Si79 1.64"}, "bader_charges_e": {"Si79": 3.23, "O80": -1.62}, "gap_eV": {"r²SCAN+rVV10": 6.21, "HSE06-D3(BJ)": 7.32}, "band_edges_from_the_vacuum_eV": {"r²SCAN+rVV10": {"highest_filled": -8.14, "lowest_empty": -1.93}, "HSE06-D3(BJ)": {"highest_filled": -9.09, "lowest_empty": -1.78}}, "dipole_e_Å": -0.49, "angles_deg": {"Si79–O80–Si75": 117}}, {"state": "the first arriving gas", "is": "a molecule of H₂O", "lengths_Å": {"O102–H103": 0.96}, "stiff_vibrations_per_cm": [1629, 3778, 3882], "bonded_neighbours_Å": {"O102": "H103 0.96, H104 0.96", "H103": "O102 0.96"}, "bader_charges_e": {"O102": -1.25, "H103": 0.62}, "homo_lumo_gap_eV": {"r²SCAN+rVV10": 7.19, "HSE06-D3(BJ)": 7.95}}, {"state": "the second arriving gas", "is": "a molecule of H₂O", "lengths_Å": {"O105–H106": 0.96}, "stiff_vibrations_per_cm": [1629, 3778, 3882], "bonded_neighbours_Å": {"O105": "H106 0.96, H107 0.96", "H106": "O105 0.96"}, "bader_charges_e": {"O105": -1.25, "H106": 0.62}, "homo_lumo_gap_eV": {"r²SCAN+rVV10": 7.19, "HSE06-D3(BJ)": 7.95}}, {"state": "the adsorbed complex", "is": "a minimum off the path, the lowest that was found with the gas whole, which may lie at another site", "energy_eV": -1.44, "lengths_Å": {"O105–H103": 6.47, "O102–H103": 0.97, "O105–H106": 0.96, "O105–H101": 1.61, "O102–H91": 1.85}, "stiff_vibrations_per_cm": [1630, 1640, 3026, 3563, 3694, 3801, 3808], "bonded_neighbours_Å": {"H91": "O90 0.98", "H101": "O100 1.00", "O102": "H104 0.96, H103 0.97", "H103": "O102 0.97", "O105": "H106 0.96, H107 0.98", "H106": "O105 0.96"}, "bader_charges_e": {"H91": 0.72, "H101": 0.7, "O102": -1.29, "H103": 0.68, "O105": -1.34, "H106": 0.66, "sum over the atoms from the gas": 0.06}, "gap_eV": {"r²SCAN+rVV10": 6.2, "HSE06-D3(BJ)": 7.33}, "dipole_e_Å": -0.45}, {"state": "the path's start", "is": "a minimum", "energy_eV": -1.21, "lengths_Å": {"Si79–O102": 3.6, "O105–H103": 1.66, "O80–H106": 4.13, "O102–H103": 1.0, "O105–H106": 0.96, "Si79–O80": 1.65}}, {"state": "intermediate 1", "is": "a minimum", "energy_eV": -0.68, "lengths_Å": {"Si79–O102": 2.11, "O105–H103": 1.71, "O80–H106": 3.36, "O102–H103": 0.99, "O105–H106": 0.97, "Si79–O80": 1.64}}, {"state": "the saddle", "is": "a saddle", "energy_eV": 0.0, "lengths_Å": {"Si79–O102": 1.75, "O105–H103": 1.07, "O80–H106": 1.35, "O102–H103": 1.42, "O105–H106": 1.1, "Si79–O80": 1.84}, "angles_deg": {"H103–O102–Si79": 110, "O80–Si79–O102": 81, "O102–H103–O105": 151, "H106–O105–H103": 88, "O105–H106–O80": 155, "Si79–O80–H106": 107}, "imaginary_wavenumber_per_cm": 424, "stiff_vibrations_per_cm": [1435, 1502, 1636, 1795, 2384, 3756, 3812, 3819], "bonded_neighbours_Å": {"Si79": "O70 1.64, O68 1.69, O100 1.74, O102 1.75, O80 1.84", "O80": "Si75 1.62, Si79 1.84", "O102": "H104 0.96, Si79 1.75", "H103": "O105 1.07", "O105": "H107 0.97, H103 1.07, H106 1.10", "H106": "O105 1.10"}, "bader_charges_e": {"Si79": 3.25, "O80": -1.56, "O102": -1.41, "H103": 0.69, "O105": -1.28, "H106": 0.68}, "gap_eV": {"r²SCAN+rVV10": 6.15, "HSE06-D3(BJ)": 7.24}, "dipole_e_Å": -0.25}, {"state": "the path's end", "is": "a minimum", "energy_eV": -1.02, "lengths_Å": {"Si79–O102": 1.64, "O105–H103": 0.98, "O80–H106": 0.99, "O102–H103": 1.81, "O105–H106": 1.67, "Si79–O80": 3.58}, "stiff_vibrations_per_cm": [1631, 3239, 3550, 3674, 3791, 3827], "bonded_neighbours_Å": {"Si79": "O70 1.61, O100 1.63, O68 1.63, O102 1.64", "O80": "H106 0.99, Si75 1.59", "O102": "H104 0.96, Si79 1.64", "H103": "O105 0.98", "O105": "H107 0.96, H103 0.98", "H106": "O80 0.99"}, "bader_charges_e": {"Si79": 3.23, "O80": -1.52, "O102": -1.48, "H103": 0.67, "O105": -1.25, "H106": 0.71}, "gap_eV": {"r²SCAN+rVV10": 6.1, "HSE06-D3(BJ)": 7.22}, "dipole_e_Å": -0.4}, {"state": "the surface after the step", "is": "a minimum", "lengths_Å": {"Si79–O102": 1.63, "O80–H106": 0.97, "Si79–O80": 3.49}, "stiff_vibrations_per_cm": [3632, 3705, 3839], "bonded_neighbours_Å": {"Si79": "O70 1.62, O100 1.63, O68 1.63, O102 1.63", "O80": "H106 0.97, Si75 1.61", "O102": "H104 0.96, Si79 1.63", "H106": "O80 0.97"}, "bader_charges_e": {"Si79": 3.23, "O80": -1.5, "O102": -1.48, "H106": 0.7}, "gap_eV": {"r²SCAN+rVV10": 6.17, "HSE06-D3(BJ)": 7.3}, "band_edges_from_the_vacuum_eV": {"r²SCAN+rVV10": {"highest_filled": -8.18, "lowest_empty": -2.01}, "HSE06-D3(BJ)": {"highest_filled": -9.15, "lowest_empty": -1.85}}, "dipole_e_Å": -0.63}, {"state": "the leaving gas", "is": "a molecule of H₂O", "lengths_Å": {"O105–H103": 0.96}, "stiff_vibrations_per_cm": [1632, 3777, 3881], "bonded_neighbours_Å": {"H103": "O105 0.96", "O105": "H107 0.96, H103 0.96"}, "bader_charges_e": {"H103": 0.62, "O105": -1.23}, "homo_lumo_gap_eV": {"r²SCAN+rVV10": 7.2, "HSE06-D3(BJ)": 7.96}}]}, "structures": {"about": "Positions in Å of the reacting groups and the atoms that hold them, with the vacuum along +z. The minima and saddles are r²SCAN+rVV10's. The slab is periodic in its plane, so two bonded atoms may be printed a cell apart.", "the path's start": "O68 11.73 6.11 13.37; O70 9.75 7.13 14.81; Si75 13.23 8.45 14.37; Si79 11.25 6.55 14.88; O80 12.20 7.78 15.43; O100 11.37 5.25 15.84; O102 9.55 5.66 17.93; H103 9.18 6.58 18.04; H104 9.33 5.17 18.72; O105 8.39 8.03 17.88; H106 8.95 8.80 17.77; H107 7.85 7.98 17.06", "the saddle": "O68 11.80 6.15 13.44; O70 9.74 7.08 14.88; Si75 13.22 8.44 14.31; Si79 11.16 6.28 15.01; O80 12.16 7.79 15.36; O100 10.71 4.61 14.99; O102 11.42 6.03 16.72; H103 11.18 7.23 17.43; H104 11.09 5.17 17.00; O105 11.20 8.30 17.50; H106 11.68 8.33 16.50; H107 10.30 8.63 17.40", "the path's end": "O68 11.52 5.98 13.06; O70 9.77 6.70 14.93; Si75 13.10 8.48 14.62; Si79 10.73 5.51 14.40; O80 12.32 8.30 15.99; O100 9.83 4.19 14.14; O102 11.78 5.03 15.56; H103 12.38 5.77 17.11; H104 11.93 4.08 15.58; O105 12.78 6.38 17.76; H106 12.59 7.66 16.70; H107 12.15 6.45 18.47"}, "notes_on_the_results": {"doubts": ["Intermediate 1 lies 0.53 eV above the path's start. No path up to it was converged, so a higher saddle may lie there."]}, "run_times": ["search for the lowest product with the learned potential PET-MAD and D3(BJ), 2 runs (104 to 107 atoms): 654 to 716 s each on 16 vCPUs (AMD EPYC, Intel Xeon).", "search for the step's paths with the learned potential PET-MAD and D3(BJ) (107 atoms): 5,446 s on 16 vCPUs (AMD EPYC).", "starts for a second search with the learned potential PET-MAD and D3(BJ) (107 atoms): 554 s on 8 vCPUs (AMD EPYC).", "searches for saddles and their ends with a learned potential, and not DFT (107 atoms): 251 s on one shared H100.", "single points on a second search's paths with the learned potential PET-MAD and D3(BJ) (107 atoms): 305 s on 4 vCPUs (AMD EPYC).", "first guesses at the step's saddles with the learned potential PET-MAD and D3(BJ) (104 atoms): 641 s on 16 vCPUs (AMD EPYC).", "relaxations with a learned potential, and not DFT (104 atoms): 86 s on one shared H100.", "checks of the proposed structures with the learned potential PET-MAD and D3(BJ) (104 atoms): 42 s on 8 vCPUs (Intel Xeon).", "search for adsorbed complexes with the learned potential PET-MAD and D3(BJ), 2 runs (107 atoms): 1,020 to 1,169 s each on 16 vCPUs (AMD EPYC).", "single points of a molecule or a capped cluster in HSE06-D3(BJ), ωB97M-V, r²SCAN+rVV10, in a triple-zeta basis, in PySCF, 7 runs (3 to 18 atoms): 9 to 139 s each on 8 vCPUs (AMD EPYC, Intel Xeon).", "CCSD(T) of a molecule or a capped cluster in a triple-zeta basis, with MP2 in a quadruple-zeta one, in PySCF, 3 runs (3 to 12 atoms): 6 to 123 s each on 8 vCPUs (AMD EPYC).", "CCSD(T) of a molecule or a capped cluster in a triple-zeta basis, with MP2 in a quadruple-zeta one, in PySCF, 4 runs (15 to 18 atoms): 157 to 625 s each on 16 vCPUs (AMD EPYC)."]}